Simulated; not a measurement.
{"formula": "Sr3Al2", "space_group": "Cmmm", "property": "relaxed structure and formation energy", "method": {"name": "r²SCAN", "program": "dft", "known_error": "On alloys and other crystals with few anions or none in our tests, it missed measured formation enthalpies by 0.05 eV per atom and volumes by 1.5% on average. Its competing phases and elements may have used any of our builds. Put on one zero, their energies agreed within 0.13 meV per atom in nine of ten, but about one magnetic run in fifty ended in another state."}, "notes": ["A learned potential took the relaxation's first steps, and DFT finished it. No distortion of lower symmetry was looked for, except any that an order of spins or orbitals brings, so the crystal may be unstable against one.", "The hull is built from a list of measured and predicted phases of these elements, in the same method. Most of those were relaxed by a learned potential and then loosely by DFT, which in a few left the potential's cell as it was.", "The states at the Fermi level are averaged over about 0.1 eV.", "A label such as Sr1 counts that element's sites, in the structure's order.", "The formation energy is relative to fcc Sr (ferromagnetic in r²SCAN, unlike the real metal; the moments lower that metal by about 8 meV per Sr atom) and fcc Al."], "caution": "Some of these results are doubtful; see the notes after them.", "structure": {"cell": {"a": 4.568, "b": 16.883, "c": 4.984}, "sites": [["Sr", "2a", 0, 0, 0], ["Sr", "4j", 0, 0.3482, 0.5], ["Al", "4i", 0, 0.2094, 0]], "relaxed_in": "r²SCAN", "before_relaxation": {"source": "a calculated one from the Alexandria database", "space_group": "Cmmm", "cell": {"a": 4.565, "b": 16.836, "c": 4.95}, "sites": [["Sr", "2a", 0, 0, 0], ["Sr", "4j", 0, 0.3491, 0.5], ["Al", "4i", 0, 0.209, 0]]}}, "values": {"formation_energy_eV_per_atom": -0.163, "energy_above_hull_meV_per_atom": 46, "cohesive_energy_eV_per_atom": 2.68, "band_gap_eV": 0.0, "states_at_fermi_level_per_eV_per_atom": 0.91, "unenhanced_sommerfeld_coefficient_mJ_per_K2_per_mol_of_atoms": 2.15, "density_g_per_cm3": 2.74, "volume_Å3_per_atom": 38.44, "magnetic_order": "ferromagnetic", "kind_of_order_is_decided_in_this_method": false, "net_moment_μB_per_formula_unit": 0.46, "dimensions_of_bonding": 3, "is_polar": false, "nearest_neighbours_Å": {"Al–Al": 2.66, "Sr–Al": 3.42}, "neighbours": {"Sr1": "2 Al at 3.53 Å (180° apart) and 10 Sr (8 at 4.24 and 2 at 4.57 Å)", "Sr2": "6 Al (2 at 3.42 and 4 at 3.52 Å) and 6 Sr (2 at 4.03 and 4 at 4.24 Å)", "Al": "2 Al at 2.66 Å (118° apart) and 7 Sr (2 at 3.42, 4 at 3.52 and 1 at 3.53 Å)"}, "lowest_mixture_of_other_formulas": [{"formula": "Sr8Al7", "space_group": "P2_13", "share_of_atoms": 0.857, "formation_energy_eV_per_atom": -0.244, "structure_is_from": "the Materials Project"}, {"formula": "Sr", "share_of_atoms": 0.143}], "energy_above_that_mixture_meV_per_atom": 46}, "notes_on_the_results": {"notes": ["Learned potentials relaxed some other structures of this formula and put them higher, and DFT didn't calculate them, so one may still be lower. The nearest is in space group P2_13, and is estimated to lie about 45 meV per atom higher.", "The relaxed crystal is itself among the listed phases, one from Alexandria.", "The magnetic order is undecided, since a rougher run with opposed spins, which are slight within the atomic spheres, ended near or below parallel spins and wasn't followed up. DFT often gives a metal weak moments that the real one lacks, so this one's may not be real."]}, "run_times": {"relaxation_and_ground_state": ["The learned potential PET-MAD, first guess at the structure, which DFT may not use (5 atoms): 12 s on 4 vCPUs (AMD EPYC).", "r²SCAN single point, 10 runs: from 7 s (5 atoms, 216 k-points, light settings) to 36 s (10 atoms, 120 k-points, spin-polarised, light settings) on 4 vCPUs (AMD EPYC), summing to 3.8 min.", "r²SCAN single point (10 atoms, 144 k-points, spin-polarised, light settings): 18 s on 16 vCPUs (AMD EPYC).", "r²SCAN relaxation, 3 runs (5 atoms): from 10 s (450 k-points, 5 steps) to 28 s (450 k-points, spin-polarised, 4 steps) on 16 vCPUs (AMD EPYC), summing to 64 s.", "r²SCAN single point with band energies (5 atoms, 450 k-points, bands at 202 k-points, spin-polarised): 21 s on 16 vCPUs (AMD EPYC).", "Together these used 43 vCPU-minutes."]}}